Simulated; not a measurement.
{"formula": "Sc2AgZn3", "space_group": "Fmmm", "property": "orbital make-up of the electronic states", "method": {"name": "r²SCAN, with Löwdin's projections of the states", "program": "our DFT code", "known_error": "In our tests on 61 crystals, our DFT code and VASP agreed within 0.05 eV on a centre and 1 point on a share nine times in ten, but another choice of orbitals often changes a share by 10 to 60% of itself, and typically moves a centre by 0.1 eV, or by 0.3 for an early metal's d and 0.7 for a metal's p."}, "notes": ["Our DFT code projects the states on free atoms' orbitals, made orthogonal by Löwdin's method, and our own script averages over energy, so counts and shares are approximate.", "A shell's centre is the mean energy of the middle 80% of its filled states, over all its element's atoms, and its marks are the means around their 10% and 90% points. Its count includes its share of the bonds, so a formally empty shell has one too.", "In our tests against measurement (in arXiv:1505.05245 and arXiv:2007.11150), r²SCAN put the d states of Zn and Cd 1.6 to 3.2 eV too high.", "Energies are from the Fermi level, and states are counted down to −12 eV, or −17 for Sc 3d and Zn 3d. A shell may have gaps between its marks, so its centre is a mean and needn't be a level. Weight in a distant band can pull a mark far out, and the centre too.", "Densities of states are of both spins, and are converged to about 5%, except beside narrow peaks and in dips. Those at the Fermi level are averaged over about 0.1 eV, so beside a steep edge they take in its tail.", "The rest of the states lies in shells that aren't named, such as most elements' outer s, or in no orbital, as between the atoms. Most metals' empty p shells aren't projected on, so their neighbours' counts and shares take in part of that weight.", "The d shell of Sc is wide enough to take in part of the neighbours' states, so its weight in the filled states and at the Fermi level can be too high."], "values": {"filled_shells": {"Sc 3d": {"electrons_per_atom": 2.1, "centre_eV": -1.7, "lower_mark_eV": -5.4, "upper_mark_eV": -0.2}, "Ag 4d": {"electrons_per_atom": 9.8, "centre_eV": -5.33, "lower_mark_eV": -6.3, "upper_mark_eV": -4.6}, "Zn 3d": {"electrons_per_atom": 10.0, "centre_eV": -7.33, "lower_mark_eV": -7.7, "upper_mark_eV": -6.8}}, "states_at_the_fermi_level_per_eV_per_atom": 0.51, "mean_states_per_eV_per_atom_in_ranges_from_the_fermi_level": {"−1.5 to 0 eV": 0.55, "−0.3 to 0 eV": 0.48, "0 to 0.3 eV": 0.67, "0 to 1.5 eV": 0.61}, "shares_at_the_fermi_level_percent": {"Sc 3d": 63, "Ag 4d": 2, "Zn 3d": 1, "the rest": 34}, "states_at_the_fermi_level_per_eV_per_atom_of_its_element": {"Sc 3d": 0.96, "Ag 4d": 0.052, "Zn 3d": 0.011}}, "structure": {"cell": {"a": 6.28, "b": 8.813, "c": 15.274}, "sites": [["Sc", "8f", 0.25, 0.25, 0.25], ["Sc", "8g", 0.2491, 0, 0], ["Ag", "8i", 0, 0, 0.1669], ["Zn", "8i", 0, 0, 0.3366], ["Zn", "16m", 0, 0.2453, 0.4183]], "relaxed_in": "r²SCAN", "starting_structure": "a calculated one from the Alexandria database"}, "ground_state": {"method": "r²SCAN", "program": "our DFT code", "energy_above_hull_meV_per_atom": 34, "magnetic_order": "none"}, "notes_on_the_results": {"notes": ["Within 1.5 eV of the Fermi level the density of states, per eV and atom and averaged over about 0.1 eV, is highest (0.85) at +0.55 eV. It stays above half of that from −1.23 to +1.08 eV. Within 1.5 eV of the Fermi level it is lowest (0.32) at the lower end of that range."]}, "run_times": {"this_property": ["Our DFT code, r²SCAN single point with density of states (12 atoms, 8×8×8 k-mesh, 14×14×14 k-mesh for the density of states): 47 s on 16 vCPUs (AMD EPYC)."]}}